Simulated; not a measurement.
{"formula": "LiNb3O8", "space_group": "P2_1/c", "property": "the electronic and static permittivities, Born charges and optical vibrations at Γ", "method": {"name": "the dielectric response, starting from the crystal as relaxed in revPBE+D3", "program": "our DFT code", "run_in": "revPBE+D3", "as_run": ["Our DFT code calculated the response to a field and the vibrations at Γ by perturbation theory in revPBE+D3, for the relaxed crystal. The k-mesh may be coarse for the vibrations. It wasn't refined further, since a small error in their forces would change the static permittivity by under 4%."], "by_quantity": ["birefringence: revPBE+D3, of the electrons alone, at long wavelengths; in size", "refractive index: revPBE+D3, of the electrons alone, at long wavelengths"], "in_general": "Perturbation theory gives the electronic permittivity and, except in most magnets, the Born charges. Where it can't take the ground state's functional, another stands in. Harmonic vibrations give the ions' part. Against measurements, r²SCAN's electronic permittivity was typically 5% off (HSE06's 2%), at worst 31% high or 66% low, and the top frequency 3%. Across 120 crystals, r²SCAN's static permittivity was typically 4% off below 20, and 21% above. Our DFT code gives the electrons' response and force constants. A repeat uses VASP. Our own scripts take slopes where runs give only forces or Berry phases, impose symmetry and sum rules, find the modes, and apply Gonze and Lee's formulas."}, "notes": ["Our DFT code calculated the response to a field and the vibrations at Γ by perturbation theory in revPBE+D3, for the relaxed crystal. The k-mesh may be coarse for the vibrations. It wasn't refined further, since a small error in their forces would change the static permittivity by under 4%."], "structure": {"cell": {"a": 7.486, "b": 5.018, "c": 15.296, "beta": 107.21}, "sites": [["Li", "4e", 0.2407, 0.243, 0.0799], ["Nb", "4e", 0.0202, 0.7436, 0.1647], ["Nb", "4e", 0.2505, 0.7472, 0.4266], ["Nb", "4e", 0.4893, 0.2335, 0.3311], ["O", "4e", 0.003, 0.0657, 0.0979], ["O", "4e", 0.0863, 0.5809, 0.7838], ["O", "4e", 0.1476, 0.0701, 0.4526], ["O", "4e", 0.2372, 0.5943, 0.1553], ["O", "4e", 0.2777, 0.0786, 0.8446], ["O", "4e", 0.3525, 0.5991, 0.5397], ["O", "4e", 0.4113, 0.0691, 0.2169], ["O", "4e", 0.4625, 0.5774, 0.9006]], "relaxed_in": "revPBE+D3", "starting_structure": "a measured one from the Crystallography Open Database"}, "values": {"electronic_permittivity": 5.57, "static_permittivity": 35.5, "refractive_index": 2.36, "birefringence": 0.112, "lowest_optical_vibration_at_Γ_in_cm⁻¹": 59, "highest_vibration_at_Γ_without_the_longitudinal_shift_in_cm⁻¹": 884, "highest_vibration_at_Γ_with_the_longitudinal_shift_in_cm⁻¹": 892}, "notes_on_the_results": {"notes": ["Electronic permittivity ε∞, with the ions held: 5.82 along b, and from 5.29 to 5.60 in the plane of a and c, with a mean of 5.57. Well below the gap and above the vibrations, the mean gives a refractive index of 2.360, and the birefringence is 0.112.", "Born charges in e, as means over directions, with their range over an element's sites: Li +1.37, Nb +6.22 to +7.38, O −2.78 to −2.44.", "Static permittivity, with the ions free and the cell held: 39.3 along b, and from 24.4 to 42.7 in the plane of a and c, with a mean of 35.5. Of the 29.9 that the ions add to the mean, 3.31 comes from the vibration at 77 cm⁻¹ (kinetic energy 87% Nb and 12% O) and 3.21 from that at 218 cm⁻¹ (60% O and 31% Nb). The polar vibrations' mean frequency, weighted by what each adds and taken over inverse squares, is 163 cm⁻¹.", "Optical vibrations at Γ, without the longitudinal shift, run from 59 to 884 cm⁻¹, and number 141. The lowest one's kinetic energy is 80% Nb and 19% O, and the highest one's 95% O. With the field that a long polar wave brings, the highest frequency in any direction is 892 cm⁻¹."]}, "run_times": {"this_calculation": ["Our DFT code, revPBE+D3 DFPT Γ-point phonons, permittivity and Born charges with their ground state (48 atoms, 18 k-points, 18-point k-mesh for the density and further k-points of its own for the field's response): 4.2 min on 16 vCPUs (Intel Xeon)."]}}